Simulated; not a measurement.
{"formula": "Cs3As", "space_group": "P6_3cm", "property": "relaxed structure and ground state", "method": {"name": "r²SCAN+D4", "program": "dft", "in_general": "The crystal is relaxed with density functional theory in a plane-wave PAW code, using r²SCAN+D4, with spin. That is r²SCAN, a meta-GGA functional, with the D4 correction for dispersion forces. DFT starts from a learned potential's guess (PET-MAD or PET-OMat) where that lies near the starting structure, and from the starting structure too where the guess goes far. A few collinear magnetic orders are tried wherever a moment survives, and the relaxation keeps the starting symmetry unless such an order lowers it. All this is at 0 K, for perfectly ordered crystals, without zero-point energy, spin–orbit coupling or a Hubbard U. D4 adds an attraction between pairs of atoms, whose strength goes by their elements, their numbers of neighbours and their estimated charges, and a term for triples. For many elements the pairs' strength can change abruptly with the number of neighbours, which put steps of up to 40 meV per atom in the energies of their measured crystals as we scaled the cells. Such steps turned up with Be, Na, Mg, K, Ca, Cr, Mn, Fe, Co, Ni, Rb, Sr, Tc, Ru, Pd, In, Sn, Cs, Ba, Eu, Re, Os, Tl and Pb, though seldom with some of them. Smaller ones, of up to about 7 meV per atom, also turned up with some of the other elements, most often Mo and W."}, "notes": ["The dispersion term of r²SCAN+D4 can change abruptly with an atom's number of neighbours. As we scaled measured crystals' cells, this put steps of up to 5 meV per atom in the energies of some with Cs. We didn't check this crystal or its elements' references for such a step. One could make its cell and energy wrong."], "structure": {"cell": {"a": 10.797, "c": 11.21}, "sites": [["Cs", "2a", 0, 0, 0], ["Cs", "4b", "1/3", "2/3", 0.1401], ["Cs", "6c", 0.2903, 0, 0.249], ["Cs", "6c", 0.3705, 0, 0.9186], ["As", "6c", 0.3272, 0, 0.5829]], "relaxed_in": "r²SCAN+D4", "starting_structure": "a measured one from the Crystallography Open Database", "before_relaxation": {"space_group": "P6_3cm", "cell": {"a": 10.783, "c": 11.147}, "sites": [["Cs", "2a", 0, 0, 0], ["Cs", "4b", "1/3", "2/3", 0.1258], ["Cs", "6c", 0.2957, 0, 0.2427], ["Cs", "6c", 0.3669, 0, 0.9112], ["As", "6c", 0.3284, 0, 0.5773]]}}, "values": {"volume_Å3_per_atom": 47.16, "density_g_per_cm3": 4.17, "formation_energy_eV_per_atom": -0.41, "band_gap_eV": 0.35, "least_direct_gap_eV": 0.37, "magnetic_order": "none"}, "measured": ["Measured at an unlisted temperature: a = 10.783 Å and c = 11.147 Å (Hirt and Deiseroth, Zeitschrift für Kristallographie - New Crystal Structures 218, 6, 2003; COD 8100296). The relaxed volume is 0.8% larger. In the measured cell, the relaxed fractional coordinates put every atom within 0.08 Å of its measured place."], "notes_on_the_results": {"notes": ["Relaxed Cs₃As: space group P6_3cm, 24 atoms in the primitive cell, 47.16 Å³ per atom, 4.17 g/cm³", "Neighbours: Cs1 has 3 As at 3.65 Å [CsAs₃, with angles of 114°]. Cs2 has 3 As at 3.69 Å [CsAs₃, with angles of 117°]. Cs3 has 3 As (1 at 3.76 and 2 at 3.83 Å) and 1 Cs at 3.80 Å [CsAs₃, with angles of 106 and 121°; 1 more As at 4.53 Å]. Cs4 has 4 As (1 at 3.75, 1 at 3.79 and 2 at 4.21 Å) and 7 Cs at 3.80 to 4.22 Å [CsAs₄ tetrahedron, uneven bonds, angles 93 to 127°]. As has 10 Cs at 3.65 to 4.21 Å.", "Formation energy: −0.410 eV per atom, from bcc Cs (space group Im-3m) and grey As (space group R-3m).", "Magnetism: no moments survive from a start with parallel spins.", "Band gap (r²SCAN+D4): 0.35 eV, indirect, from M to Γ. The least direct gap is 0.37 eV, at Γ."]}, "run_times": {"this_calculation": ["r²SCAN+D4 single point, 2 runs (24 atoms): 72 s (18 k-points, spin-polarised) and 90 s (3×3×3 k-mesh, light settings) on 4 vCPUs.", "r²SCAN+D4 single point (24 atoms, 3×3×3 k-mesh, spin-polarised, light settings): 22 s on 16 vCPUs (Intel Xeon).", "r²SCAN+D4 relaxation, 2 runs (24 atoms): 18 s (4×4×4 k-mesh, 2 steps) and 25 s (3×3×3 k-mesh, 6 steps) on 16 vCPUs (AMD EPYC).", "r²SCAN+D4 single point with band energies, 2 runs (24 atoms, 3×3×3 k-mesh): 21 s (bands at 19 k-points) and 31 s (bands at 39 k-points) on 16 vCPUs (AMD EPYC).", "Together these used 42 vCPU-minutes."]}}